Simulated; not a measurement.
{"formula": "CsYZnSe3", "space_group": "Cmcm", "property": "an insulator's quasiparticle gap, as photoemission measures it", "method": {"name": "a repeat of G₀W₀, starting from the crystal as relaxed in r²SCAN+rVV10", "program": "VASP 6.6.1", "settings": {"start": "r²SCAN"}, "as_run": ["G₀W₀ was repeated only on a coarser k-mesh and with the smaller bases, with no estimate of the repeat's own error. The corrections for finer meshes and for the largest basis are our DFT code's in both results, and are unchecked."], "by_quantity": ["band gap, least direct gap: G₀W₀ from r²SCAN"], "the_first_calculation_in_general": "One step of many-body perturbation theory corrects a starting functional's band edges for screened exchange and correlation. Excitons, phonons and spin–orbit coupling, which usually lower absorption edges, are left out. Started from r²SCAN it averaged 0.1 eV above 24 simple solids' measured gaps, and started from HSE06 0.3, scattering by 0.2. From r²SCAN, shallow filled d levels left gaps too narrow, by 1.4 eV in CuCl and 0.5 in ZnO, probably partly because our basis is incomplete. Our DFT code calculates the quasiparticle levels. Our own scripts extrapolate them in plane waves and k-points, interpolate the corrections onto the crystal's denser bands, and for heavy atoms may estimate spin–orbit coupling from its effect in r²SCAN."}, "notes": ["VASP repeated G₀W₀ from r²SCAN on the ground state's structure, with its own PAW files, on 4 k-points. VASP also repeated the runs that extrapolate the basis, up to a cutoff of 165 eV in the screening, on a coarse mesh. The corrections for finer meshes and higher cutoffs are our DFT code's."], "caution": "Some of these results are doubtful; see the notes after them.", "values": {"band_gap_by_G₀W₀_from_r²SCAN_in_eV": 3.84, "least_direct_gap_by_G₀W₀_from_r²SCAN_in_eV": 3.85, "excess_of_the_least_direct_gap_over_the_band_gap_by_G₀W₀_from_r²SCAN_in_eV": 0.02}, "structure": {"cell": {"a": 4.129, "b": 15.784, "c": 10.908}, "sites": [["Cs", "4c", 0, 0.2589, 0.25], ["Y", "4a", 0, 0, 0], ["Zn", "4c", 0, 0.5409, 0.25], ["Se", "4c", 0, 0.946, 0.25], ["Se", "8f", 0, 0.3807, 0.5587]], "relaxed_in": "r²SCAN+rVV10", "starting_structure": "a measured one from the Crystallography Open Database"}, "notes_on_the_results": {"notes": ["Band gap by G₀W₀: 3.84 eV with VASP's runs in place of those of our DFT code, against 3.81 from our DFT code alone. The least direct gap is 3.85 eV, against 3.82.", "G₀W₀ was repeated only on a coarser k-mesh and with the smaller bases, with no estimate of the repeat's own error. The corrections for finer meshes and for the largest basis are our DFT code's in both results, and are unchecked."]}, "run_times": {"this_calculation": ["VASP, G₀W₀@r²SCAN quasiparticle energies with their ground state, 2 runs (12 atoms, 4 k-points): 13 min (976 bands, 105 eV screening cutoff) and 18 min (912 bands, 100 eV screening cutoff) on 16 vCPUs (AMD EPYC).", "VASP, G₀W₀@r²SCAN quasiparticle energies with their ground state (12 atoms, 4 k-points, 1,800 bands, 165 eV screening cutoff): 89 min on 60 vCPUs (AMD EPYC).", "Together these used 97 vCPU-hours."]}}